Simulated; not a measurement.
{"material": "amorphous Ta₅₄Zr₃₉La₇ oxide", "family": "optical oxide films and glasses", "design": {"base": "Ta", "second": "La", "second_percent": 7, "third": "Zr", "third_percent": 39, "fourth": null, "fourth_percent": 0}, "nominal_atomic_percent": {"La": 2.16, "O": 69.09, "Ta": 16.69, "Zr": 12.06}, "method": "The learned potential PET-MAD-S 1.6 cooled 6 melts of about 99 atoms (starting temperature 3900 to 4400 K) at 86 to 97 K/ps, with its pressure corrected to DFT's, to 45% of their starting temperature, and then to 300 K in a few ps. r²SCAN+rVV10 then relaxed each glass's atoms and volume at 0 K. Springs kept the hot anions from pairing. So fast a quench leaves more disorder than a real glass has, and the composition may really crystallise or unmix. VASP then calculated the cells in r²SCAN+rVV10 at one k-point, without spin. A cell counts as relaxed if no force is over 0.15 eV/Å. A learned potential proposes how the ions follow a strain or a field, and directions in which it slides are pinned. That can leave one cell's modulus a fifth too high. The moduli are Voigt's averages, an upper bound. Neighbours are counted within 1.32 times the cation's usual distance to its three nearest anions, and their means are over the cations. The mean bond length averages each kind of bond's median. The formation energy is from the elements' crystals and molecules, whose runs had their own cutoff and k-meshes, with no correction. The electrons' responses are plain r²SCAN's. The spectrum is of independent electrons on a finer mesh, with the empty bands raised by HSE06's shift. Tauc's line is fitted where α is 30,000 to 200,000 per cm, and no gap is given where it ends well below the cells' lowest transitions. The index is at 633 nm, from ε∞ in a finite field, with that spectrum's dispersion.", "check_against_measurements": {"summary": "Against measurements on dense films and bulk glasses of oxides and oxynitrides, this method's mean error, and its root-mean-square error in a change, were: density 1% low and 5% (45 cases); Young's modulus 18% low and 21% (29 cases); index 1% high and 3% (34 cases); dielectric constant κ 3% low and 37% (76 cases); Tauc gap 13% low and 23% (31 cases, and 1 with no value). Over amorphous materials of all sorts, they were 1% high and 2% for 50 bond lengths, and 1% high and 13% for 53 coordination numbers. No formation energy or thermal conductivity was compared.", "properties": {"density": {"bar": "met", "least_change_taken_as_resolved": "12%"}, "Young's modulus": {"bar": "missed, with an error in a change of 21% (23% among films), against a bar of 11% and 64% for predicting no change", "least_change_taken_as_resolved": "26%"}, "refractive index": {"bar": "missed, with an error in a change of 4.1% among films, against a bar of 3.5% and 19% for predicting no change", "least_change_taken_as_resolved": "7%"}, "dielectric constant κ": {"bar": "missed, with an error in a change of 37% (45% among films), against a bar of 15% and 90% for predicting no change", "least_change_taken_as_resolved": "57%"}, "Tauc gap": {"bar": "missed, with an error in a change of 23%, against a bar of 9% and 39% for predicting no change", "least_change_taken_as_resolved": "26%"}, "mean bond length": {"bar": "missed, with an error in a change of 2.7% among films, against a bar of 2% and 22% for predicting no change", "least_change_taken_as_resolved": "4%"}, "mean coordination number": {"bar": "missed, with an error in a change of 13% (15% among films), against a bar of 10% and 69% for predicting no change", "least_change_taken_as_resolved": "17%"}}}, "known_limit": "In the comparison with measurements, five of nine films with much La or Zr had a calculated κ of 1.6 to 1.8 times the measured one, though two of LaLuO₃ had a third too little. So a rise in κ that comes from adding either may not be real.", "density_g_per_cm3": {"mean": 6.921, "standard_error": 0.092, "cells": 6}, "youngs_modulus_gpa": {"mean": 107.271, "standard_error": 5.724, "cells": 6}, "refractive_index": {"mean": 2.132, "standard_error": 0.013, "cells": 4}, "static_dielectric_constant": {"mean": 20.771, "standard_error": 0.524, "cells": 4}, "tauc_gap_ev": {"mean": 4.925, "standard_error": 0.068, "cells": 4}, "mean_coordination": {"mean": 6.109, "standard_error": 0.046, "cells": 6}, "mean_bond_length_angstrom": {"mean": 2.082, "standard_error": 0.005, "cells": 6}, "formation_energy_ev_per_atom": {"mean": -3.316, "standard_error": 0.008, "cells": 6}, "reuss_lower_bound_on_youngs_modulus_gpa": 91.651, "neighbours": {"La": {"O": {"number": 7.692, "median_distance_angstrom": 2.521}}, "O": {"La": {"number": 0.243, "median_distance_angstrom": 2.521}, "Ta": {"number": 1.394, "median_distance_angstrom": 1.97}, "Zr": {"number": 1.097, "median_distance_angstrom": 2.126}}, "Ta": {"O": {"number": 5.788, "median_distance_angstrom": 1.97}}, "Zr": {"O": {"number": 6.264, "median_distance_angstrom": 2.126}}}, "spectrum": {"note": "Near and below the gap it includes the defect states that so fast a quench leaves.", "photon_energy_ev": [3.9, 4.4, 4.9, 5.4, 5.9, 6.4, 6.9, 7.4, 7.9], "epsilon_2": [0.0, 0.0, 0.052, 0.542, 2.31, 4.579, 5.788, 5.813, 5.426]}, "notes_on_the_results": {"remarks": ["HSE06's highest filled and lowest empty levels at Γ, which may be a defect's, lie 4.74, 4.91, 4.72, 5.05 eV apart in the cells. It puts the six levels on each side of the gap 1.08 eV further apart, on average, than r²SCAN does.", "Tauc's line is fitted to the cells' mean r²SCAN spectrum of independent electrons, raised by that much, where α is 30,000 to 200,000 cm⁻¹. α first reaches 10,000 cm⁻¹ at 5.05 eV and 100,000 cm⁻¹ at 5.60 eV.", "The cells' own indices are 2.159, 2.114, 2.148, 2.104, and those cells' mean density is 6.890 g/cm³."]}, "run_times": ["melt and quench on the learned potential PET-MAD-S 1.6 (with VASP's single points, to correct its pressure), 6 runs (97 to 104 atoms): 3,620 to 7,346 s each on 4 vCPUs (AMD EPYC, Intel Xeon).", "r²SCAN+rVV10 relaxation in VASP, 6 runs (97 to 104 atoms): 539 to 1,225 s each on 16 vCPUs (AMD EPYC, Intel Xeon).", "r²SCAN response to a field in VASP, 4 runs (97 to 104 atoms): 3,017 to 4,122 s each on 16 vCPUs (AMD EPYC).", "r²SCAN+rVV10 force constants in VASP, 4 runs (97 to 104 atoms): 745 to 886 s each on 16 vCPUs (AMD EPYC).", "r²SCAN+rVV10 elastic constants in VASP, 6 runs (97 to 104 atoms): 833 to 2,608 s each on 16 vCPUs (AMD EPYC, Intel Xeon).", "HSE06 levels in VASP, 4 runs (97 to 104 atoms): 352 to 576 s each on 16 vCPUs (AMD EPYC, Intel Xeon).", "r²SCAN optical spectrum in VASP, 4 runs (97 to 104 atoms): 908 to 1,410 s each on 16 vCPUs (AMD EPYC).", "r²SCAN response to a field in VASP (again, by damped steps, as the Born charges had missed their sum rule) (97 atoms): 2,423 s on 16 vCPUs (Intel Xeon)."]}